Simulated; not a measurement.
{"material": "amorphous Ge₃₃Sb₂₆Te₃₀S₁₁", "family": "infrared chalcogenide glasses", "design": {"base": "Ge", "second": "Sb", "second_percent": 26, "third": "S", "third_percent": 11, "fourth": "Te", "fourth_percent": 30}, "nominal_atomic_percent": {"Ge": 33.0, "S": 11.0, "Sb": 26.0, "Te": 30.0}, "method": "One cell of this glass, which learned potentials quenched from the melt and DFT then relaxed. One cell's values scatter about the glass's. The melts were cooled under a load, which was chosen to bring six trial glasses near their measured densities. So fast a quench leaves more disorder than a real glass has, and the composition may really crystallise or unmix. VASP then calculated the cells in r²SCAN+rVV10 at one k-point, without spin. A cell counts as relaxed if no force is over 0.15 eV/Å. A learned potential proposes how the ions follow a strain or a field, and directions in which it slides are pinned. That can leave one cell's modulus a fifth too high. The moduli are Voigt's averages, an upper bound. Neighbours are counted within 0.4 Å of the sum of their covalent radii but not across four-membered rings, and their means are over the atoms. The mean bond length averages each kind of bond's median. The formation energy is from the elements' crystals and molecules, whose runs had their own cutoff and k-meshes, with no correction. The electrons' responses are plain r²SCAN's. The spectrum is of independent electrons on a finer mesh, with the empty bands raised by HSE06's shift. Tauc's line is fitted where α is 100,000 to 400,000 per cm. The index is at 1550 nm, from that spectrum alone. The index leaves out the defects' absorption, below the Tauc gap or under 0.25 eV in r²SCAN. A nearly gapless cell's index can be a fifth from the others'.", "check_against_measurements": {"summary": "Against measurements on chalcogenide films and glasses, this method's mean error, and its root-mean-square error in a change, were: density 3% low and 4% (32 cases, and 1 with no value); Young's modulus 14% low and 20% (32 cases); index 7% high and 11% (18 cases); dielectric constant κ 4% high and 24% (8 cases, and 2 with no value); Tauc gap 22% low and 29% (27 cases). Over amorphous materials of all sorts, they were 1% high and 2% for 50 bond lengths, and 1% high and 13% for 53 coordination numbers. Between like materials the Tauc gap did no better than predicting no change. There were too few cases to judge dielectric constant κ. No formation energy or thermal conductivity was compared.", "properties": {"density": {"bar": "met", "least_change_taken_as_resolved": "10%"}, "Young's modulus": {"bar": "missed, with an error in a change of 20%, against a bar of 13% and 44% for predicting no change", "least_change_taken_as_resolved": "22%"}, "refractive index": {"bar": "missed, with an error in a change of 11%, against a bar of 3.5% and 22% for predicting no change", "least_change_taken_as_resolved": "13%"}, "mean bond length": {"bar": "missed, with an error in a change of 2.7% among films, against a bar of 2% and 22% for predicting no change", "least_change_taken_as_resolved": "4%"}, "mean coordination number": {"bar": "missed, with an error in a change of 13% (15% among films), against a bar of 10% and 69% for predicting no change", "least_change_taken_as_resolved": "17%"}}, "failed": {"Tauc gap, between like materials": "an error in a change of 29%, against a bar of 9% and 24% for predicting no change"}}, "atoms_in_the_cell": {"Ge": 33, "S": 11, "Sb": 26, "Te": 30}, "density_g_per_cm3": 5.419, "youngs_modulus_gpa": 34.149, "mean_coordination": 3.0, "mean_bond_length_angstrom": 2.668, "formation_energy_ev_per_atom": 0.017, "bulk_modulus_gpa": 22.878, "shear_modulus_gpa": 13.646, "failures": [], "structure_from_the_learned_potential": {"cubic_cell_side_angstrom": 14.406, "positions_angstrom": {"Ge": [[13.017, 1.424, 12.382], [9.713, 13.073, 6.209], [9.416, 7.711, 9.051], [1.982, 0.941, 2.979], [10.214, 11.937, 3.091], [6.348, 7.409, 2.031], [3.134, 13.547, 1.566], [1.407, 4.911, 0.108], [6.577, 10.247, 9.128], [13.155, 13.927, 10.83], [2.349, 8.849, 1.674], [4.259, 10.009, 0.448], [2.23, 7.238, 14.127], [4.261, 11.416, 12.713], [2.886, 11.771, 8.805], [13.816, 12.634, 0.629], [13.112, 8.604, 13.564], [12.193, 3.334, 5.835], [10.725, 0.515, 4.997], [0.139, 3.007, 11.259], [6.598, 12.298, 12.631], [13.567, 5.607, 1.069], [2.719, 4.614, 2.216], [7.792, 14.291, 7.072], [10.494, 5.774, 2.878], [7.107, 5.446, 0.754], [13.248, 4.159, 7.9], [0.494, 2.594, 8.861], [2.393, 13.065, 12.851], [9.785, 2.724, 5.545], [0.63, 6.825, 10.362], [0.368, 0.127, 9.059], [10.208, 7.361, 0.829]], "S": [[3.749, 0.104, 14.043], [0.797, 8.328, 12.694], [1.739, 11.975, 0.632], [8.595, 11.892, 4.662], [12.027, 4.078, 1.902], [12.487, 1.026, 6.34], [5.163, 5.028, 14.05], [13.678, 5.12, 11.353], [6.17, 8.733, 0.187], [12.153, 6.494, 13.858], [8.772, 6.089, 13.82]], "Sb": [[8.425, 4.634, 4.225], [3.274, 7.457, 5.866], [2.928, 5.316, 10.85], [4.564, 6.984, 12.649], [9.165, 0.738, 13.615], [11.506, 11.805, 7.763], [14.125, 7.454, 3.026], [11.537, 5.016, 9.786], [2.758, 14.102, 10.129], [7.471, 7.155, 10.937], [11.712, 10.258, 11.9], [2.717, 4.028, 8.233], [14.064, 13.004, 6.964], [7.116, 7.686, 6.188], [0.896, 9.176, 5.674], [9.241, 10.555, 1.029], [3.848, 6.988, 2.994], [4.65, 2.368, 5.717], [7.424, 0.133, 11.399], [13.653, 13.288, 3.309], [7.414, 12.787, 0.749], [13.476, 2.774, 3.526], [11.121, 14.404, 2.43], [6.896, 4.281, 8.145], [4.02, 12.319, 6.337], [2.363, 3.159, 12.669]], "Te": [[7.816, 3.207, 1.877], [14.211, 11.711, 11.78], [11.975, 6.766, 4.772], [0.595, 10.509, 8.32], [2.055, 11.317, 4.33], [6.148, 12.954, 8.612], [4.803, 1.992, 8.655], [11.982, 7.875, 9.593], [10.929, 12.276, 13.865], [5.1, 9.591, 5.437], [5.634, 7.104, 8.725], [6.625, 0.539, 4.824], [1.097, 4.592, 4.289], [10.767, 2.653, 12.21], [0.442, 6.16, 7.566], [6.634, 1.915, 13.409], [4.182, 2.471, 2.433], [14.218, 0.986, 0.216], [8.058, 10.491, 11.408], [5.167, 11.822, 2.241], [8.322, 8.377, 3.355], [12.987, 9.62, 1.525], [10.78, 13.401, 9.993], [8.866, 9.616, 7.332], [9.567, 5.683, 7.393], [12.319, 11.021, 4.456], [7.57, 4.332, 10.843], [3.936, 9.952, 10.556], [2.422, 0.625, 5.666], [8.943, 2.091, 8.017]]}}, "structure_relaxed_by_dft": {"cubic_cell_side_angstrom": 14.399, "positions_angstrom": {"Ge": [[13.014, 1.493, 12.425], [9.657, 13.122, 6.213], [9.402, 7.776, 9.107], [2.018, 0.943, 2.963], [10.07, 11.916, 3.097], [6.415, 7.391, 1.864], [3.049, 13.504, 1.551], [1.532, 4.726, 0.1], [6.436, 10.248, 9.025], [13.104, 13.992, 10.833], [2.526, 8.547, 1.887], [4.201, 9.933, 0.465], [2.351, 7.086, 14.257], [4.146, 11.352, 12.687], [2.787, 11.73, 8.841], [13.796, 12.52, 0.639], [13.284, 8.596, 13.617], [12.214, 3.341, 5.821], [10.668, 0.559, 4.955], [0.213, 3.041, 11.273], [6.486, 12.289, 12.587], [13.664, 5.621, 1.048], [2.935, 4.582, 2.187], [7.751, 14.386, 7.082], [10.553, 5.837, 2.844], [7.309, 5.508, 0.551], [13.163, 4.108, 7.964], [0.507, 2.574, 8.865], [2.299, 13.036, 12.744], [9.81, 2.82, 5.466], [0.769, 6.888, 10.353], [0.37, 0.105, 9.079], [10.289, 7.368, 0.687]], "S": [[3.578, 0.105, 13.99], [1.004, 8.341, 12.848], [1.674, 11.897, 0.732], [8.469, 11.923, 4.705], [12.07, 4.117, 1.909], [12.432, 1.031, 6.327], [5.356, 4.983, 13.881], [13.783, 5.19, 11.345], [6.157, 8.75, 0.017], [12.217, 6.54, 13.805], [8.981, 6.071, 13.559]], "Sb": [[8.433, 4.752, 4.21], [2.947, 7.36, 6.224], [3.051, 5.307, 10.694], [4.602, 6.996, 12.691], [9.171, 0.732, 13.435], [11.418, 11.838, 7.798], [14.296, 7.458, 3.124], [11.547, 5.089, 9.937], [2.807, 14.081, 10.152], [7.414, 7.136, 10.987], [11.754, 10.157, 11.997], [2.672, 4.053, 8.072], [14.001, 12.981, 6.996], [7.089, 7.648, 6.07], [0.741, 9.084, 5.737], [9.101, 10.516, 1.013], [4.155, 6.809, 3.282], [4.666, 2.431, 5.573], [7.185, 0.253, 11.345], [13.519, 13.254, 3.289], [7.327, 12.812, 0.743], [13.483, 2.761, 3.509], [11.005, 14.363, 2.387], [6.872, 4.298, 8.072], [3.984, 12.207, 6.347], [2.544, 3.164, 12.495]], "Te": [[8.032, 3.314, 1.801], [14.196, 11.772, 11.844], [12.039, 6.802, 4.762], [0.428, 10.567, 8.422], [1.966, 11.233, 4.428], [6.101, 13.043, 8.634], [4.831, 2.108, 8.57], [12.02, 7.935, 9.572], [10.835, 12.222, 13.828], [4.894, 9.409, 5.455], [5.631, 7.195, 8.735], [6.649, 0.591, 4.771], [1.232, 4.581, 4.24], [10.76, 2.788, 12.244], [0.318, 6.181, 7.631], [6.583, 1.764, 13.656], [4.293, 2.32, 2.428], [14.098, 0.925, 0.305], [7.93, 10.479, 11.298], [5.143, 11.767, 2.234], [8.294, 8.453, 3.342], [13.001, 9.563, 1.594], [10.714, 13.509, 9.974], [8.768, 9.619, 7.31], [9.6, 5.775, 7.455], [12.172, 10.996, 4.465], [7.5, 4.271, 10.791], [3.843, 9.886, 10.509], [2.524, 0.568, 5.651], [9.004, 2.212, 7.956]]}}, "run_times": ["melt and quench on a learned NEP in LAMMPS, and an anneal on PET-MAD-S 1.6, 6 runs (100 atoms): 772 to 1,174 s each on 4 vCPUs (AMD EPYC, Intel Xeon).", "r²SCAN+rVV10 relaxation in VASP, 6 runs (100 atoms): 592 to 1,613 s each on 16 vCPUs (AMD EPYC, Intel Xeon).", "r²SCAN response to a field in VASP, 3 runs (100 atoms): 2,482 to 3,535 s each on 16 vCPUs (AMD EPYC, Intel Xeon).", "r²SCAN+rVV10 force constants in VASP, 3 runs (100 atoms): 724 to 955 s each on 16 vCPUs (AMD EPYC).", "r²SCAN+rVV10 elastic constants in VASP, 6 runs (100 atoms): 829 to 2,677 s each on 16 vCPUs (AMD EPYC, Intel Xeon).", "HSE06 levels in VASP, 4 runs (100 atoms): 147 to 237 s each on 16 vCPUs (AMD EPYC, Intel Xeon).", "r²SCAN optical spectrum in VASP, 4 runs (100 atoms): 493 to 784 s each on 16 vCPUs (AMD EPYC, Intel Xeon).", "r²SCAN response to a field in VASP, with no result: 102 s on 16 vCPUs (Intel Xeon)."]}